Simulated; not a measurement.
{"material": "amorphous SiO₂/largely crystalline HfO₂ with an oxide layer of 75% V and 25% Sr", "family": "dipole layers between amorphous silica and largely crystalline hafnia", "design": {"dopant": "V", "codopant": "Sr", "share": 25}, "added_cations_1e14_per_cm2": {"Sr": 1.81, "V": 5.44}, "method": "Learned potentials made this structure. NEP89 quenched the two films, and PET-MAD relaxed them, and then, with every mass set to 25 u, melted the middle of the stack at 5000 K, held it at 3200 K for 4.5 ps, cooled it to 1400 K in 9 ps and then to 100 K, and relaxed it. r²SCAN at 500 eV (PAW, Γ point, dipole correction) then relaxed it for up to 12 steps, towards 0.12 eV/Å. Atoms tagged 0 stayed where the potentials put them, and those tagged 2 moved as one body. The undoped stacks' and crystalline oxides' values were calculated beforehand in the DFT code, with the same PAW files. A threshold shift is the vacuum step of a blank, which is the same stack with a layer of HfO₂, less this stack's.", "check_against_measurements": "This method missed its check: for six elements, differences between mean shifts were 0.32 V off, where 0.25 was allowed and predicting no change gives 0.44. That supports a large change's direction, and not its size. The other quantities are unchecked. Measured with Sr alone, in other stacks: the most negative of five caps of unknown dose (Kirsch et al., Applied Physics Letters, 2008), whose shifts were 0.25 to 0.6 V in size (Sivasubramani et al., VLSI Symposium 2007). No measured shift was compared for V.", "limits": "There is no silicon channel, gate metal or fixed charge, and the layer was put at the interface by hand. The potentials have no explicit long-range electrostatics. PET-MAD's energies favour large dipoles more than r²SCAN's do, so it probably exaggerates differences between layers. The slab's free faces can set its gap. The melt's height is fixed by an assumed volume for each oxide, which the added thickness mostly repeats.", "note": "This is one small glass. Its step scatters from glass to glass by 0.6 to 1.2 V, depending on the layer, so only the mean of many is a prediction. A state's shares are as the DFT code divides it among the atoms, and another division would give other shares.", "zero_of_the_shifts": "The blank only adds HfO₂ to HfO₂, which should shift nothing, yet its vacuum step lies 0.26 ± 0.05 V from that of the stack with no layer, for an unknown cause. So the zero of these shifts is unsure by about that much, and those from the blank were mostly more negative than the measured ones.", "threshold_shift_of_all_cells_V": {"mean": -0.378, "standard_error": 0.071, "cells": 126, "mean_from_the_stack_with_no_layer": -0.111}, "r2SCAN": {"vacuum_step_hafnia_less_silica_eV": -1.762, "slab_gap_eV": 1.32, "highest_filled_state_shares": {"Si": 0.04, "O": 0.95, "Hf": 0.0, "V": 0.0, "Sr": 0.01}, "lowest_empty_state_shares": {"Si": 0.0, "O": 0.26, "Hf": 0.03, "V": 0.71, "Sr": 0.0}, "threshold_shift_V": 0.514, "largest_force_left_eV_per_angstrom": 0.073, "dopants": {"Sr": {"effective_coordination_number": 5.18, "oxygen_bond_angstrom": 2.569, "share_of_its_oxygens_on_Si": 0.23, "share_of_its_oxygens_on_Hf": 0.92}, "V": {"effective_coordination_number": 4.01, "oxygen_bond_angstrom": 1.729, "share_of_its_oxygens_on_Si": 0.13, "share_of_its_oxygens_on_Hf": 0.74}}, "Si_O_Si_bridges": 44, "oxygens_on_one_Si": 8, "O_O_bonds": 0}, "structure_from_the_learned_potentials": {"cell_angstrom": [10.5, 10.5, 30.0], "elements": "Si O O O O O O Si O Si O O Si O Si Si O O O O O O O Si O Si Si Si O Si O O Si O Si O O O Si Si O O O O O O Si Si O O O O O O Si Si O O O O O Si Si O O O O Si O Si O Si Hf O O Hf O O Hf Hf Hf O O Hf O O Hf O O O O O O Hf Hf O O Hf O O O O O O O O Hf O O Hf O O Hf Hf O O Hf O O O O O O Hf O Hf O O O Hf O O O Hf Hf Hf Hf O O O O O Hf Hf O V V O O V O V O Sr O O O O Sr O O O O O V V O O O", "tags": "1110101010101110100110010101011000111110100101100001110011010011010000012111122211122211212122121112111211122212212212112221211112122121212122221111111111111111111111111", "positions_angstrom": [[7.214, 3.061, 13.468], [3.642, 8.667, 9.653], [10.177, 5.298, 14.051], [4.388, 4.452, 6.232], [2.012, 6.87, 14.275], [7.135, 4.186, 6.165], [1.1, 1.54, 11.641], [8.097, 5.47, 6.54], [9.197, 1.679, 10.456], [2.338, 1.19, 5.976], [6.515, 1.39, 9.94], [5.652, 2.505, 7.609], [5.066, 7.94, 9.739], [7.479, 6.395, 10.162], [9.491, 4.907, 12.627], [0.326, 8.301, 8.601], [8.374, 8.548, 11.656], [5.387, 7.601, 8.21], [7.51, 8.94, 7.143], [6.329, 9.745, 13.118], [2.355, 4.866, 12.479], [2.685, 3.723, 7.944], [7.8, 0.941, 7.734], [0.072, 2.473, 10.808], [9.202, 10.196, 5.588], [7.694, 2.228, 10.678], [0.176, 9.542, 5.919], [2.604, 6.412, 12.821], [9.549, 5.746, 5.84], [2.674, 1.272, 11.429], [9.575, 6.204, 11.646], [5.148, 8.707, 5.948], [6.307, 1.23, 8.381], [0.181, 9.492, 7.533], [2.49, 8.826, 10.744], [5.453, 4.55, 12.003], [9.489, 7.892, 9.436], [4.785, 6.577, 10.572], [7.372, 5.059, 9.257], [5.132, 10.328, 6.204], [7.98, 4.428, 13.06], [1.743, 5.409, 6.004], [5.978, 4.854, 8.446], [2.267, 7.573, 11.752], [0.517, 6.892, 7.811], [3.167, 1.775, 9.929], [5.373, 6.16, 12.017], [0.481, 6.482, 6.237], [0.49, 7.967, 5.451], [2.345, 2.781, 5.519], [3.814, 0.568, 5.659], [6.068, 8.868, 10.586], [1.217, 8.935, 9.781], [10.182, 3.71, 11.778], [2.765, 4.144, 6.374], [6.256, 7.944, 6.879], [7.683, 3.75, 10.13], [1.963, 9.507, 14.351], [8.501, 5.274, 8.116], [7.277, 2.074, 12.207], [6.557, 0.323, 5.541], [7.849, 10.387, 6.472], [6.798, 8.687, 12.069], [2.858, 10.164, 11.604], [1.267, 0.123, 5.347], [0.848, 2.775, 9.413], [5.297, 0.058, 7.83], [2.272, 2.344, 8.69], [1.971, 1.234, 7.56], [5.749, 4.013, 7.055], [7.004, 6.656, 6.26], [8.767, 7.278, 10.73], [9.926, 2.189, 24.218], [1.92, 0.546, 21.086], [7.188, 3.831, 20.992], [2.988, 5.549, 20.075], [9.864, 4.323, 19.417], [3.528, 3.938, 24.645], [2.085, 7.437, 23.123], [4.676, 5.686, 24.211], [1.159, 2.182, 20.173], [8.328, 2.977, 17.233], [0.7, 9.573, 16.812], [9.924, 5.689, 24.227], [5.926, 5.687, 22.626], [5.968, 0.436, 24.592], [8.162, 3.216, 19.251], [1.989, 3.905, 20.942], [8.776, 7.44, 24.653], [1.372, 5.912, 18.804], [8.779, 0.445, 24.653], [9.718, 1.65, 19.545], [8.777, 3.937, 24.648], [4.674, 9.184, 24.217], [9.785, 10.389, 18.382], [0.675, 9.182, 22.641], [6.42, 7.292, 18.796], [4.53, 7.749, 18.021], [8.185, 2.308, 14.597], [0.719, 3.94, 24.591], [5.275, 9.665, 18.716], [3.405, 0.341, 16.749], [9.002, 0.493, 16.588], [3.203, 9.185, 22.829], [3.985, 1.54, 19.7], [10.428, 8.866, 19.638], [4.026, 3.894, 13.228], [8.455, 2.19, 22.829], [0.719, 0.439, 24.591], [7.341, 7.439, 23.12], [7.224, 4.979, 18.791], [3.527, 7.437, 24.644], [9.926, 9.188, 24.228], [6.174, 5.816, 20.351], [8.454, 9.191, 22.842], [3.2, 5.687, 22.828], [7.133, 6.268, 17.102], [0.682, 2.188, 22.636], [4.655, 4.314, 20.403], [6.756, 0.521, 21.023], [0.674, 5.692, 22.639], [3.206, 2.186, 22.834], [5.968, 3.944, 24.592], [5.423, 2.406, 20.69], [3.528, 0.435, 24.648], [6.672, 9.232, 20.146], [8.077, 9.678, 18.934], [7.401, 7.399, 21.032], [4.453, 6.938, 20.181], [7.342, 0.44, 23.125], [3.846, 5.668, 17.988], [8.453, 5.69, 22.838], [5.967, 7.433, 24.587], [4.945, 1.1, 17.979], [7.339, 3.94, 23.119], [1.618, 9.162, 20.468], [4.674, 2.187, 24.224], [6.439, 2.135, 18.967], [5.928, 2.193, 22.641], [3.566, 4.427, 15.18], [0.718, 7.439, 24.601], [5.929, 9.183, 22.634], [2.09, 3.937, 23.119], [2.091, 0.436, 23.12], [5.625, 7.482, 16.46], [4.351, 4.457, 16.691], [7.911, 1.713, 16.179], [5.988, 4.701, 16.426], [5.721, 2.97, 14.083], [9.668, 6.149, 15.587], [3.526, 2.017, 12.601], [0.55, 4.587, 18.096], [8.046, 6.26, 15.206], [4.782, 0.424, 14.208], [6.516, 7.128, 12.556], [6.306, 1.093, 16.37], [0.313, 4.734, 16.444], [1.511, 3.21, 18.385], [9.882, 6.556, 20.501], [1.941, 7.252, 21.006], [1.377, 0.475, 18.718], [4.199, 2.908, 17.291], [9.176, 6.335, 17.385], [2.841, 8.241, 16.57], [1.623, 8.234, 15.248], [2.205, 9.901, 17.521], [2.822, 8.867, 18.888], [4.205, 6.359, 13.172], [10.357, 7.7, 15.351]]}, "structure_after_r2SCAN": {"cell_angstrom": [10.5, 10.5, 30.0], "elements": "Si O O O O O O Si O Si O O Si O Si Si O O O O O O O Si O Si Si Si O Si O O Si O Si O O O Si Si O O O O O O Si Si O O O O O O Si Si O O O O O Si Si O O O O Si O Si O Si Hf O O Hf O O Hf Hf Hf O O Hf O O Hf O O O O O O Hf Hf O O Hf O O O O O O O O Hf O O Hf O O Hf Hf O O Hf O O O O O O Hf O Hf O O O Hf O O O Hf Hf Hf Hf O O O O O Hf Hf O V V O O V O V O Sr O O O O Sr O O O O O V V O O O", "tags": "1110101010101110100110010101011000111110100101100001110011010011010000012111122211122211212122121112111211122212212212112221211112122121212122221111111111111111111111111", "positions_angstrom": [[7.23, 3.056, 13.481], [3.642, 8.672, 9.664], [10.217, 5.309, 14.054], [4.388, 4.452, 6.232], [2.026, 6.889, 14.303], [7.135, 4.186, 6.165], [1.108, 1.546, 11.647], [8.097, 5.47, 6.54], [9.198, 1.69, 10.481], [2.338, 1.19, 5.976], [6.515, 1.39, 9.941], [5.652, 2.505, 7.609], [5.07, 7.955, 9.736], [7.483, 6.394, 10.17], [9.512, 4.913, 12.636], [0.326, 8.301, 8.601], [8.395, 8.564, 11.634], [5.387, 7.601, 8.21], [7.51, 8.94, 7.143], [6.38, 9.805, 13.086], [2.402, 4.901, 12.503], [2.685, 3.723, 7.944], [7.8, 0.941, 7.734], [0.079, 2.48, 10.813], [9.202, 10.196, 5.588], [7.691, 2.236, 10.673], [0.176, 9.542, 5.919], [2.632, 6.451, 12.848], [9.549, 5.746, 5.84], [2.681, 1.284, 11.424], [9.577, 6.21, 11.66], [5.148, 8.707, 5.948], [6.307, 1.23, 8.381], [0.181, 9.492, 7.533], [2.487, 8.839, 10.748], [5.473, 4.602, 12.049], [9.49, 7.883, 9.43], [4.8, 6.605, 10.596], [7.372, 5.064, 9.255], [5.132, 10.328, 6.204], [8.014, 4.419, 13.096], [1.743, 5.409, 6.004], [5.978, 4.854, 8.446], [2.275, 7.601, 11.776], [0.517, 6.892, 7.811], [3.173, 1.781, 9.929], [5.387, 6.212, 12.044], [0.481, 6.482, 6.237], [0.49, 7.967, 5.451], [2.345, 2.781, 5.519], [3.814, 0.568, 5.659], [6.08, 8.89, 10.571], [1.212, 8.931, 9.789], [10.212, 3.723, 11.786], [2.765, 4.144, 6.374], [6.256, 7.944, 6.879], [7.683, 3.759, 10.136], [1.932, 9.544, 14.368], [8.501, 5.274, 8.116], [7.257, 2.1, 12.201], [6.557, 0.323, 5.541], [7.849, 10.387, 6.472], [6.828, 8.728, 12.045], [2.868, 10.177, 11.608], [1.267, 0.123, 5.347], [0.851, 2.78, 9.418], [5.297, 0.058, 7.83], [2.272, 2.344, 8.69], [1.971, 1.234, 7.56], [5.749, 4.013, 7.055], [7.004, 6.656, 6.26], [8.776, 7.276, 10.726], [9.911, 2.17, 24.243], [1.919, 0.527, 21.106], [7.202, 3.802, 21.007], [3.003, 5.535, 20.106], [9.878, 4.31, 19.387], [3.513, 3.919, 24.67], [2.07, 7.418, 23.148], [4.661, 5.667, 24.236], [1.181, 2.164, 20.181], [8.302, 2.953, 17.23], [0.704, 9.54, 16.846], [9.909, 5.669, 24.251], [5.911, 5.668, 22.651], [5.953, 0.417, 24.617], [8.167, 3.207, 19.25], [1.989, 3.886, 20.96], [8.761, 7.421, 24.678], [1.41, 5.886, 18.808], [8.764, 0.426, 24.678], [9.734, 1.641, 19.561], [8.762, 3.918, 24.673], [4.66, 9.165, 24.241], [9.801, 10.379, 18.405], [0.66, 9.163, 22.666], [6.419, 7.282, 18.814], [4.54, 7.745, 18.008], [8.2, 2.255, 14.585], [0.704, 3.921, 24.616], [5.294, 9.658, 18.702], [3.397, 0.35, 16.768], [9.005, 0.46, 16.617], [3.188, 9.166, 22.854], [3.989, 1.54, 19.704], [10.462, 8.85, 19.647], [4.048, 3.901, 13.23], [8.44, 2.171, 22.854], [0.704, 0.42, 24.616], [7.326, 7.42, 23.144], [7.254, 4.978, 18.81], [3.512, 7.418, 24.668], [9.911, 9.169, 24.253], [6.18, 5.8, 20.362], [8.439, 9.172, 22.867], [3.185, 5.668, 22.852], [7.164, 6.268, 17.108], [0.667, 2.168, 22.66], [4.667, 4.302, 20.424], [6.711, 0.498, 21.041], [0.659, 5.672, 22.664], [3.191, 2.167, 22.859], [5.954, 3.924, 24.616], [5.438, 2.383, 20.706], [3.513, 0.416, 24.672], [6.66, 9.202, 20.159], [8.105, 9.68, 19.009], [7.403, 7.379, 21.054], [4.46, 6.929, 20.194], [7.327, 0.421, 23.15], [3.876, 5.658, 17.991], [8.438, 5.671, 22.863], [5.952, 7.414, 24.612], [4.949, 1.096, 17.99], [7.324, 3.921, 23.144], [1.642, 9.137, 20.49], [4.659, 2.168, 24.248], [6.449, 2.118, 18.982], [5.913, 2.174, 22.666], [3.601, 4.44, 15.187], [0.703, 7.42, 24.626], [5.914, 9.164, 22.659], [2.075, 3.917, 23.143], [2.076, 0.417, 23.145], [5.661, 7.487, 16.467], [4.384, 4.458, 16.697], [7.922, 1.678, 16.175], [6.026, 4.69, 16.445], [5.739, 2.983, 14.102], [9.694, 6.158, 15.588], [3.541, 2.035, 12.592], [0.579, 4.57, 18.089], [8.066, 6.215, 15.217], [4.78, 0.413, 14.176], [6.536, 7.181, 12.563], [6.313, 1.081, 16.372], [0.311, 4.742, 16.442], [1.519, 3.179, 18.374], [9.875, 6.546, 20.46], [1.943, 7.228, 21.027], [1.396, 0.478, 18.725], [4.228, 2.907, 17.295], [9.201, 6.376, 17.399], [2.865, 8.266, 16.564], [1.614, 8.263, 15.258], [2.212, 9.894, 17.541], [2.834, 8.862, 18.9], [4.23, 6.445, 13.198], [10.347, 7.724, 15.325]]}, "run_times": ["melt and quench of 2 cells with the learned potential PET-MAD, 64 runs (169 atoms): 2,301 to 7,429 s each on 4 vCPUs (AMD EPYC, Intel Xeon).", "r²SCAN relaxation, 128 runs (169 atoms): 111 to 795 s each on 16 vCPUs (AMD EPYC, Intel Xeon).", "HSE06 single point, 4 runs (169 atoms): 723 to 1,147 s each on 16 vCPUs (AMD EPYC, Intel Xeon)."]}